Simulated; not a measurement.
{"formula": "NbIr8", "space_group": "I4/mmm", "property": "Bader charges", "method": {"name": "r²SCAN, with Bader's analysis of the density", "program": "our DFT code", "known_error": "In our tests on over 100 crystals, our DFT code's and VASP's mean charges of an element differed by 0.01 e in the median, and by about 0.3 e at most, in perchlorates, where our DFT code's match a calculation with all the electrons."}, "notes": ["Sites are numbered by element in the order of the structure's list, and are given only where an element's atoms differ by 0.05 e or more.", "A Bader charge is not an oxidation state: in a salt it's usually smaller, and in an alloy it also counts how the atoms share the space.", "Our own script averages the atoms' charges, and gives any maximum of the density on a bond between two like atoms of a non-metal or metalloid to those atoms.", "Electrons between the atoms, as in an electride, count as an atom's unless the density has a maximum there.", "The values leave out spin–orbit coupling."], "values": {"mean_charges_e": {"Nb": 1.65, "Ir": -0.21}, "charges_of_unlike_sites_e": {"Ir1": -0.24, "Ir2": -0.18}, "mean_basin_volumes_Å3": {"Nb": 10.6, "Ir": 15.0}}, "structure": {"cell": {"a": 8.215, "c": 3.872}, "sites": [["Nb", "2a", 0, 0, 0], ["Ir", "8h", 0.335, 0.335, 0], ["Ir", "8i", 0.3328, 0, 0]], "relaxed_in": "r²SCAN", "starting_structure": "a calculated one from the Open Quantum Materials Database"}, "ground_state": {"method": "r²SCAN", "program": "our DFT code", "energy_above_hull_meV_per_atom": 53, "magnetic_order": "none"}, "run_times": {"this_property": ["Our DFT code, r²SCAN single point with Bader charges (9 atoms, 648 k-points): 25 s on 4 vCPUs (AMD EPYC)."]}}